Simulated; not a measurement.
{"material": "amorphous Co₈₀B₁₀Si₁₀", "nominal_atomic_percent": {"B": 10.0, "Co": 80.0, "Si": 10.0}, "how_its_cells_were_made": "The learned potential PET-OMat-S 1.0 cooled 4 melts of about 100 atoms (starting temperature 2400 to 2900 K) at 66 to 79 K/ps, with its pressure corrected to DFT's, to 45% of their starting temperature, and then to 300 K in a few ps. VASP, in r²SCAN at one k-point, with collinear spin from a ferromagnetic start, then relaxed each glass's atoms and volume at 0 K. So fast a quench leaves more disorder than a real glass has, and the composition may really crystallise or unmix.", "cell": "Number 3 of 4. One cell's values scatter about the glass's.", "atoms_in_the_cell": {"B": 10, "Co": 80, "Si": 10}, "structure": {"method": "A learned potential's quench, relaxed in r²SCAN by VASP.", "cubic_cell_side_angstrom": 10.122, "positions_angstrom": {"B": [[8.69, 3.45, 5.33], [9.93, 3.91, 3.7], [6.16, 3.15, 10.11], [7.84, 0.86, 4.55], [2.95, 5.69, 0.89], [0.52, 8.55, 0.32], [2.77, 2.81, 2.58], [1.26, 7.69, 2.75], [9.98, 5.26, 0.29], [5.97, 2.98, 3.1]], "Co": [[4.42, 7.13, 1.66], [3.83, 0.94, 6.49], [0.16, 5.84, 3.15], [8.41, 0.11, 2.4], [9.42, 8.09, 2.07], [0.42, 2.59, 5.09], [1.81, 6.6, 4.9], [0.71, 3.29, 7.38], [7.96, 4.71, 3.79], [1.86, 4.93, 9.4], [3.17, 9.0, 8.15], [5.55, 4.64, 4.27], [5.2, 5.64, 6.71], [4.87, 2.22, 1.43], [7.88, 2.19, 9.25], [5.43, 10.04, 8.01], [9.18, 3.91, 1.77], [2.61, 6.18, 2.82], [2.94, 0.83, 2.19], [3.49, 4.14, 7.96], [6.27, 6.33, 0.05], [8.02, 4.6, 9.85], [7.91, 9.01, 4.43], [3.45, 4.87, 5.32], [6.82, 2.65, 4.95], [6.16, 4.21, 8.35], [7.09, 8.42, 9.22], [1.43, 4.35, 1.59], [4.73, 9.62, 1.86], [6.48, 2.0, 7.33], [6.4, 0.43, 0.34], [6.53, 6.86, 5.16], [4.94, 3.27, 6.31], [0.9, 9.47, 8.54], [1.33, 0.74, 0.29], [5.67, 8.51, 3.63], [0.22, 8.29, 4.42], [7.31, 2.35, 1.47], [3.24, 6.91, 6.98], [7.09, 8.56, 6.73], [9.02, 7.09, 10.06], [1.85, 4.09, 3.93], [2.89, 8.62, 3.56], [8.99, 9.68, 10.12], [8.18, 6.01, 1.69], [8.63, 2.32, 3.45], [3.76, 6.61, 9.35], [1.1, 6.67, 1.02], [9.41, 1.62, 1.0], [4.72, 2.27, 8.86], [9.41, 9.46, 6.38], [9.97, 5.02, 5.56], [4.19, 2.47, 4.03], [2.35, 1.75, 8.4], [7.01, 8.43, 1.54], [8.76, 6.96, 6.04], [6.25, 0.36, 5.66], [0.85, 9.81, 2.39], [9.88, 0.49, 4.36], [0.17, 3.31, 9.73], [3.98, 4.4, 2.42], [4.5, 4.49, 0.07], [3.75, 0.51, 9.96], [4.92, 8.58, 9.99], [2.14, 0.93, 4.42], [6.29, 0.91, 3.16], [2.72, 2.73, 0.44], [6.33, 4.39, 1.71], [2.59, 2.84, 6.02], [1.51, 7.25, 8.93], [0.8, 7.52, 6.74], [8.69, 1.6, 6.36], [4.61, 8.63, 5.9], [8.55, 3.75, 7.6], [1.12, 0.85, 6.55], [7.41, 6.24, 8.01], [0.86, 2.17, 2.64], [2.55, 8.7, 0.81], [9.82, 5.62, 8.21], [7.24, 4.75, 6.1]], "Si": [[5.34, 7.61, 7.91], [4.23, 6.83, 4.42], [4.35, 0.2, 4.25], [1.67, 5.3, 6.94], [9.96, 1.37, 8.5], [2.27, 9.07, 5.8], [7.77, 0.17, 8.09], [9.12, 8.02, 8.09], [8.44, 6.94, 3.79], [6.23, 6.36, 2.82]]}}, "density": {"method": "The volume that VASP's r²SCAN gave after the learned potential's quench.", "known_error": "Against 31 measured amorphous metals it was 3% high on average, and its root-mean-square error in a change was 9%.", "g_per_cm3": 8.17}}